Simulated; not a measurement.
{"formula": "V3P6O20", "space_group": "C222_1", "property": "band gap", "method": {"name": "HSE06, without phonons or spin–orbit coupling", "program": "dft", "known_error": "In our tests on seven magnetic oxides of Ti or V, HSE06's gap was 0.9 to 2.2 eV wider than the measured one."}, "notes": ["HSE06 can hold up moments and open a false gap in a compound that is really a metal, as many with one d electron or a mixed valence are.", "Coordinates of k are in the reciprocal axes of the conventional cell.", "The remaining notes are on the crystal's structure and ground state.", "r²SCAN+U can choose the wrong magnetic order, or give one to a crystal that really has none."], "structure": {"cell": {"a": 10.121, "b": 13.21, "c": 12.222}, "sites": [["V", "4a", 0.1475, 0, 0], ["V", "4b", 0, 0.2896, 0.25], ["V", "4b", 0, 0.7554, 0.25], ["P", "8c", 0.0547, 0.202, 0.4857], ["P", "8c", 0.2307, 0.1319, 0.32], ["P", "8c", 0.2422, 0.0662, 0.7764], ["O", "8c", 0.0202, 0.288, 0.4078], ["O", "8c", 0.0394, 0.1131, 0.0266], ["O", "8c", 0.0778, 0.2362, 0.6007], ["O", "8c", 0.1264, 0.3529, 0.7984], ["O", "8c", 0.1311, 0.1387, 0.7933], ["O", "8c", 0.1319, 0.3884, 0.2312], ["O", "8c", 0.135, 0.1859, 0.2449], ["O", "8c", 0.1969, 0.1595, 0.443], ["O", "8c", 0.1967, 0.0145, 0.3156], ["O", "8c", 0.2326, 0.4943, 0.381]], "relaxed_in": "r²SCAN+U (U = 1 eV on V)", "starting_structure": "a calculated one from the Materials Project"}, "values": {"band_gap_eV": 1.98, "gap_type": "direct", "valence_top_at": "Γ", "conduction_bottom_at": "Γ", "least_direct_gap_eV": 1.98, "sizes_of_the_largest_moments_within_atomic_spheres_μB": {"V": 1.56}}, "ground_state": {"method": "r²SCAN+U", "program": "dft", "energy_above_hull_meV_per_atom": 29, "band_gap_eV": 0.63, "magnetic_order": "ferromagnetic"}, "notes_on_the_results": {"notes": ["Both edges belong to the majority spin.", "The conduction bands are as low at the zone-boundary point k = (0.5, 0.5, 0), to within 0.01 eV."]}, "run_times": {"this_property": ["HSE06 single point with band energies (58 atoms, 8 k-points, bands at 6 k-points, spin-polarised): 1.9 min on 32 vCPUs (AMD EPYC)."]}}